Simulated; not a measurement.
{"formula": "ZrPt4Zn3", "space_group": "Pmma", "property": "relaxed structure and formation energy", "method": {"name": "r²SCAN", "program": "our DFT code", "known_error": "On alloys and other crystals with few anions or none in our tests, it missed measured formation enthalpies by 0.05 eV per atom and volumes by 1.5% on average. Its competing phases and elements may have used any of our builds. Put on one zero, their energies agreed within 0.13 meV per atom in nine of ten, but about one magnetic run in fifty ended in another state."}, "notes": ["A learned potential took the relaxation's first steps, and DFT finished it. No distortion of lower symmetry was looked for, except any that an order of spins or orbitals brings, so the crystal may be unstable against one.", "The values with spin–orbit coupling rest on a further run, with no atom moved. All the others leave it out. In our tests on six compounds, our DFT code and VASP differed by 0.01 eV per atom on average in the coupling's effect on the formation energy.", "The hull is built from a list of measured and predicted phases of these elements, in the same method. Most of those were relaxed by a learned potential and then loosely by DFT, which in a few left the potential's cell as it was.", "In our tests the cohesive energies of 22 transition metals missed by 0.4 eV per atom on average, and a compound carries its elements' errors in proportion.", "The states at the Fermi level are averaged over about 0.1 eV.", "A label such as Pt1 counts that element's sites, in the structure's order.", "The formation energy is relative to ω-Zr (lower in r²SCAN than its usual form), fcc Pt and hcp Zn.", "Our list of phases has no other structure of this formula, so none was compared."], "structure": {"cell": {"a": 9.122, "b": 5.746, "c": 4.676}, "sites": [["Zr", "2a", 0, 0, 0], ["Pt", "4h", 0, 0.259, 0.5], ["Pt", "4k", 0.25, 0.2612, 0.0968], ["Zn", "2b", 0, 0.5, 0], ["Zn", "2e", 0.25, 0, 0.5771], ["Zn", "2f", 0.25, 0.5, 0.5968]], "relaxed_in": "r²SCAN", "before_relaxation": {"source": "a calculated one from the Alexandria database", "space_group": "Pmma", "cell": {"a": 9.232, "b": 5.762, "c": 4.736}, "sites": [["Zr", "2a", 0, 0, 0], ["Pt", "4h", 0, 0.2586, 0.5], ["Pt", "4k", 0.25, 0.2598, 0.1005], ["Zn", "2b", 0, 0.5, 0], ["Zn", "2e", 0.25, 0, 0.5833], ["Zn", "2f", 0.25, 0.5, 0.6007]]}}, "values": {"formation_energy_eV_per_atom": -0.778, "energy_above_hull_meV_per_atom": 27, "cohesive_energy_eV_per_atom": 4.88, "band_gap_eV": 0.0, "states_at_fermi_level_per_eV_per_atom": 0.22, "unenhanced_sommerfeld_coefficient_mJ_per_K2_per_mol_of_atoms": 0.53, "density_g_per_cm3": 14.47, "volume_Å3_per_atom": 15.32, "magnetic_order": "none", "formation_energy_with_spin_orbit_eV_per_atom": -0.748, "band_gap_with_spin_orbit_eV": 0.0, "states_at_fermi_level_with_spin_orbit_per_eV_per_atom": 0.22, "dimensions_of_bonding": 3, "is_polar": false, "nearest_neighbours_Å": {"Pt–Zn": 2.7, "Zr–Pt": 2.77}, "neighbours": {"Zr": "8 Pt at 2.77 Å and 4 Zn (2 at 2.87 and 2 at 3.02 Å) [cuboctahedron]", "Pt1": "6 Zn (2 at 2.71, 2 at 2.72 and 2 at 2.75 Å), 4 Pt (1 at 2.77, 2 at 2.96 and 1 at 2.98 Å) and 2 Zr at 2.77 Å [cuboctahedron]", "Pt2": "6 Zn (3 at 2.70, 2 at 2.71 and 1 at 2.86 Å), 4 Pt (1 at 2.74, 2 at 2.96 and 1 at 3.00 Å) and 2 Zr at 2.77 Å [anticuboctahedron]", "Zn1": "8 Pt (4 at 2.70 and 4 at 2.72 Å), 2 Zr at 2.87 Å and 2 Zn at 2.96 Å [cuboctahedron]", "Zn2": "8 Pt (2 at 2.70, 4 at 2.75 and 2 at 2.86 Å), 2 Zn at 2.87 Å and 2 Zr at 3.02 Å [anticuboctahedron]", "Zn3": "8 Pt at 2.71 Å and 4 Zn (2 at 2.87 and 2 at 2.96 Å) [anticuboctahedron]"}, "lowest_mixture_of_other_formulas": [{"formula": "PtZn", "space_group": "P4/mmm", "share_of_atoms": 0.5, "formation_energy_eV_per_atom": -0.632, "structure_is_from": "the Materials Project"}, {"formula": "ZrPt2Zn", "space_group": "Pmmn", "share_of_atoms": 0.5, "formation_energy_eV_per_atom": -0.978, "structure_is_from": "OQMD"}], "energy_above_that_mixture_meV_per_atom": 27}, "notes_on_the_results": {"notes": ["No lower state came from starting with parallel or opposed spins.", "Its electrons could fill whole bands, but these overlap the next by at least 1.53 eV."]}, "run_times": {"relaxation_and_ground_state": ["The learned potential PET-MAD, first guess at the structure, which DFT may not use (16 atoms): 18 s on 4 vCPUs (AMD EPYC).", "Our DFT code, r²SCAN single point, 6 runs (16 atoms): from 17 s (120 k-points, light settings) to 47 s (120 k-points, spin-polarised, light settings) on 4 vCPUs (Intel Xeon), summing to 2.9 min.", "Our DFT code, r²SCAN single point, 6 runs: from 13 s to 28 s (both of those: 32 atoms, 72 k-points, spin-polarised, light settings) on 16 vCPUs, summing to 2.2 min.", "Our DFT code, r²SCAN relaxation (16 atoms, 180 k-points, 5 steps): 17 s on 16 vCPUs (Intel Xeon).", "Our DFT code, r²SCAN single point with band energies (16 atoms, 180 k-points, bands at 170 k-points): 17 s on 16 vCPUs (Intel Xeon).", "Our DFT code, r²SCAN single point with density of states (16 atoms, 90 k-points, 720-point k-mesh for the density of states): 10 s on 16 vCPUs (AMD EPYC).", "Our DFT code, r²SCAN+SOC single point with density of states (16 atoms, 90 k-points, 720-point k-mesh for the density of states): 72 s on 16 vCPUs (Intel Xeon).", "Together these used 78 vCPU-minutes."]}}